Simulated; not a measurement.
{"formula": "K2PuOs3O12", "space_group": "C2", "property": "Bader charges", "method": {"name": "r²SCAN, with Bader's analysis of the density", "program": "our DFT code", "known_error": "In our tests on over 100 crystals, our DFT code's and VASP's mean charges of an element differed by 0.01 e in the median, and by about 0.3 e at most, in perchlorates, where our DFT code's match a calculation with all the electrons."}, "notes": ["Sites are numbered by element in the order of the structure's list, and are given only where an element's atoms differ by 0.05 e or more.", "A Bader charge is not an oxidation state: in a salt it's usually smaller, and in an alloy it also counts how the atoms share the space.", "Our own script averages the atoms' charges, and gives any maximum of the density on a bond between two like atoms of a non-metal or metalloid to those atoms.", "Electrons between the atoms, as in an electride, count as an atom's unless the density has a maximum there.", "The values leave out spin–orbit coupling.", "The remaining notes are on the crystal's structure and ground state.", "A partly filled 5f shell has several states in r²SCAN, and a calculation can end in one that is up to 0.1 eV per atom above the lowest, with another gap and another ranking of the magnetic orders. An order of the 5f electrons can distort a crystal far more here than it really does: in our tests it strained a cubic one by 3.5%.", "r²SCAN puts the filled 5f levels of plutonium too high and the empty ones too low, which can close a gap.", "Without a U, r²SCAN can turn an insulating oxide or halide with moments into a metal.", "The magnetic orders were compared without spin–orbit coupling, which is strong on Os, and can change which is lowest.", "r²SCAN can give a metal moments that are too large, or that the real one lacks, and can choose the wrong order."], "caution": "The crystal's structure or ground state is in some doubt; see the notes after the results.", "values": {"mean_charges_e": {"K": 0.92, "Pu": 2.56, "Os": 2.57, "O": -1.01}, "charges_of_unlike_sites_e": {"O1": -1.05, "O2": -1.0, "O3": -0.95, "O4": -1.05, "O5": -1.03, "O6": -0.97}, "mean_basin_volumes_Å3": {"K": 23.3, "Pu": 15.1, "Os": 10.1, "O": 14.7}}, "structure": {"cell": {"a": 12.459, "b": 7.228, "c": 7.381, "beta": 124.35}, "sites": [["K", "4c", 0.1343, 0, 0.869], ["Pu", "2a", 0, 0.5673, 0], ["Os", "2b", 0, 0.5723, 0.5], ["Os", "4c", 0.2493, 0.8206, 0.4996], ["O", "4c", 0.0825, 0.5754, 0.8108], ["O", "4c", 0.1105, 0.7725, 0.5313], ["O", "4c", 0.1159, 0.3908, 0.5296], ["O", "4c", 0.1347, 0.7843, 0.189], ["O", "4c", 0.1382, 0.357, 0.1902], ["O", "4c", 0.1975, 0.0726, 0.4642]], "relaxed_in": "r²SCAN", "starting_structure": "a calculated one from the Alexandria database"}, "ground_state": {"method": "r²SCAN", "program": "our DFT code", "energy_above_hull_meV_per_atom": 66, "magnetic_order": "antiferromagnetic", "kind_of_order_is_decided_in_this_method": false}, "notes_on_the_results": {"notes": ["The remaining notes are on the crystal's structure and ground state.", "The crystal's relaxation began in space group R-3m with 18 atoms in the primitive cell, and didn't keep that symmetry.", "The ground state's moments on plutonium are the spins alone, without the orbital moments that spin–orbit coupling brings. The real moments on plutonium, and their order, may be quite different, or they may vanish.", "The magnetic order is undecided, since the orders that were compared may have ended in different structures or states.", "Against the structure on which the magnetic orders were first compared, the lowest one's relaxation shifts atoms by up to 0.50 Å."]}, "run_times": {"this_property": ["Our DFT code, r²SCAN single point with Bader charges (36 atoms, 216 k-points, spin-polarised): 11 min on 16 vCPUs (Intel Xeon)."]}}